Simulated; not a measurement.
{"formula": "Sr2NiRh4Sn3", "space_group": "P-4m2", "property": "Mössbauer parameters", "of": {"nucleus": "119Sn"}, "method": {"name": "r²SCAN", "program": "dft", "known_error": "In our tests its isomer shifts missed 27 measured ones by 0.12 mm/s on average, and its splittings were typically a quarter off, and too large for tin(II)."}, "notes": ["The parameters are for atoms at rest. Velocities are for the γ ray of 23.87 keV. The splitting has the sign of eQVzz, for the excited level's tabulated quadrupole moment Q of −132 mb (Stone, IAEA, INDC(NDS)-0833, 2021). A site's number counts its element's sites in the structure's order.", "The hyperfine field rests on the calculated magnetic order, leaves out its orbital and dipolar parts, and isn't given as a value. At Sb in Pd₂MnSb it was 15% too large (Phys. Rev. C 13, OSTI 7362589).", "The isomer shift is against CaSnO₃ or SnO₂, from the density at the nucleus by a straight line that is fitted to the measured shifts of 27 sites. How well it ranks similar crystals hasn't been tested.", "Spin–orbit coupling is left out, which can move the gradients at and beside Sn. In our tests it moved some heavy elements' by next to nothing, and Bi's in Bi₂Se₃ by over half.", "The gradients are those of the magnetic state, whose order, uneven filling of the orbitals or slight distortion can give a site a gradient or an asymmetry that the structure's symmetry forbids.", "The remaining notes are on the crystal's structure and ground state.", "A non-collinear magnetic order, of which none was calculated, may be lower.", "r²SCAN can give a metal moments that are too large, or that the real one lacks, and can choose the wrong order."], "values": {"sites": {"Sn1": {"isomer_shift_mm_per_s": 1.79, "quadrupole_splitting_mm_per_s": 0.4, "Vzz_1e21_V_per_m2": -4.84, "asymmetry": 0, "Vzz_axis": "along c", "contact_hyperfine_field_T": null}, "Sn2": {"isomer_shift_mm_per_s": 1.72, "quadrupole_splitting_mm_per_s": 0.59, "Vzz_1e21_V_per_m2": -7.17, "asymmetry": 0.0, "Vzz_axis": "along c (towards a neighbouring Rh)", "contact_hyperfine_field_T": null}}, "mean_isomer_shift_mm_per_s": 1.74}, "structure": {"cell": {"a": 4.416, "c": 10.767}, "sites": [["Sr", "2g", 0, 0.5, 0.2441], ["Ni", "1a", 0, 0, 0], ["Rh", "1c", 0.5, 0.5, 0.5], ["Rh", "1d", 0, 0, 0.5], ["Rh", "2g", 0, 0.5, 0.876], ["Sn", "1b", 0.5, 0.5, 0], ["Sn", "2g", 0, 0.5, 0.6301]], "relaxed_in": "r²SCAN", "starting_structure": "a calculated one from the Alexandria database"}, "ground_state": {"method": "r²SCAN", "program": "dft", "energy_above_hull_meV_per_atom": 58, "magnetic_order": "antiferromagnetic"}, "notes_on_the_results": {"notes": ["At Sn1 the calculation gives a contact hyperfine field of size 5.8 T.", "At Sn2 the calculation gives a contact hyperfine field of size 2.4 T.", "By Löwdin's projections, Sn1's valence shell holds 1.33 s and 2.70 p electrons, of which the p orbital along the axis of Vzz holds 0.93 electrons, and the two across it 0.89 each on average; Sn2's valence shell holds 1.30 s and 2.75 p electrons, of which the p orbital along the axis of Vzz holds 0.95 electrons, and the two across it 0.90 each on average. These counts move charge from anions to cations, so they compare only between sites with like neighbours, and to about 0.03 electron. In our tests an imbalance of under 0.2 electron followed the gradient poorly. In a few test crystals an s electron was worth about +3.6 mm/s of shift, and a p electron −0.4."]}, "run_times": {"this_property": ["r²SCAN single point with electric field gradients, 2 runs (20 atoms, spin-polarised): 97 s (256 k-points) and 2.0 min (484 k-points) on 16 vCPUs (AMD EPYC).", "r²SCAN single point (20 atoms, 256 k-points, spin-polarised): 2.1 min on 16 vCPUs (AMD EPYC).", "Together these used 91 vCPU-minutes."]}}